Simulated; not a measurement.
{"formula": "CaCoF5", "space_group": "C2/c", "property": "refractive index and optical absorption", "method": {"name": "r²SCAN+U by independent particles, moved to HSE06's gap, without excitons, local fields, phonons or spin–orbit coupling", "program": "dft", "known_error": "We have no test on magnets, and in our tests on 54 other crystals with direct gaps over 1.2 eV, it missed the refractive index measured below the gap by 3% on average."}, "notes": ["In a magnet one shift for all transitions is crude, and those within an ion's own shell, which colour many such crystals, are missing.", "The onsets share the error of HSE06's gap. In our tests on 44 magnetic insulators of 3d metals, HSE06 missed the measured gap, mostly an edge of absorption, by 0.7 eV on average, and was usually too wide.", "The remaining notes are on the crystal's structure and ground state.", "In our tests on five chlorides and bromides, the gap in r²SCAN with a U was up to 1.5 eV too narrow. We have tested no fluoride, whose gap may be several eV too narrow.", "r²SCAN+U can choose the wrong magnetic order, or give one to a crystal that really has none."], "values": {"refractive_index_at_long_wavelengths": 1.5, "electronic_permittivity": 2.26, "refractive_index_at_589_nm": 1.52, "refractive_index_at_589_nm_by_polarisation": {"along c": 1.48, "along b": 1.49, "perpendicular to the bc plane": 1.59}, "birefringence_at_long_wavelengths": 0.095, "birefringence_at_589_nm": 0.109, "abbe_number": 35, "onset_of_direct_absorption_at_1_per_μm_eV": 4.9, "onset_above_band_gap_eV": 0.53, "onset_of_direct_absorption_at_10_per_μm_eV": 5.4, "direct_absorption_at_589_nm_per_μm": 0, "efficiency_of_an_ideal_solar_cell_0.5_μm_thick_by_direct_absorption_percent": 0.0}, "structure": {"cell": {"a": 8.965, "b": 6.466, "c": 7.583, "beta": 115.08}, "sites": [["Ca", "4e", 0, 0.4538, 0.25], ["Co", "4a", 0, 0, 0], ["F", "4e", 0, 0.0823, 0.25], ["F", "8f", 0.0125, 0.2984, 0.9704], ["F", "8f", 0.2244, 0.0206, 0.6161]], "relaxed_in": "r²SCAN+U (U = 2.3 eV on Co)", "starting_structure": "a calculated one from the Materials Project"}, "ground_state": {"method": "r²SCAN+U", "program": "dft", "energy_above_hull_meV_per_atom": 0, "magnetic_order": "antiferromagnetic"}, "notes_on_the_results": {"notes": ["Every transition is moved up by 1.69 eV, which makes the least direct gap 4.38 eV, as in HSE06. That is also its band gap, to within 0.02 eV.", "The transition across r²SCAN+U's least direct gap is forbidden or nearly so: its Kane energy 2|p|²/m is under 0.01 eV. No transition at that point up to 3.0 eV higher has a mean Kane energy of 1 eV.", "Direct absorption that is under 1 per μm, but can still matter in a thick piece, begins at the least direct gap of 4.38 eV.", "Some polarisation reaches 1 per μm at 4.73 eV, and at 5.27 eV all of them do, a spread of 0.54 eV. The first polarisation lies nearly perpendicular to the bc plane and the last along c, 86° apart. In between, the strongest absorption falls back to 0.54 per μm, at 4.84 eV.", "Up to 11 eV, the mean ε₂, smoothed, has 5 peaks, of which the lowest in energy and the most prominent are 2.6 at 5.6 eV, 0.86 at 6.6 eV, 1.2 at 7.1 eV and 1.9 at 8.0 eV."]}, "run_times": {"this_property": ["HSE06 single point with band energies (28 atoms, 24 k-points, bands at 6 k-points, spin-polarised): 2.0 min on 16 vCPUs (AMD EPYC).", "r²SCAN+U single point with independent-particle optics, 2 runs (28 atoms, 120 k-points, spin-polarised): 2.7 min (1 k-point for the optics, 85 empty bands) and 1.9 h (125 empty bands) on 16 vCPUs (AMD EPYC).", "Together these used 31 vCPU-hours."]}}